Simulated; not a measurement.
{"formula": "CsKNi(CN)4", "space_group": "C2/c", "property": "orbital make-up of the electronic states", "method": {"name": "r²SCAN, with Löwdin's projections of the states", "program": "our DFT code", "known_error": "In our tests on 61 crystals, our DFT code and VASP agreed within 0.05 eV on a centre and 1 point on a share nine times in ten, but another choice of orbitals often changes a share by 10 to 60% of itself, and typically moves a centre by 0.1 eV, or by 0.3 for an early metal's d and 0.7 for a metal's p."}, "notes": ["Our DFT code projects the states on free atoms' orbitals, made orthogonal by Löwdin's method, and our own script averages over energy, so counts and shares are approximate.", "A shell's centre is the mean energy of the middle 80% of its filled states, over all its element's atoms, and its marks are the means around their 10% and 90% points. Its count includes its share of the bonds, so a formally empty shell has one too.", "What a shell has below the lowest energy that is counted, as in the 2s bands of N, O and F, is left out, so its count can be short.", "Energies are from the valence-band top, and states are counted down to −12 eV, or −17 for Cs 5p and K 3p. A shell may have gaps between its marks, so its centre is a mean and needn't be a level. Weight in a distant band can pull a mark far out, and the centre too.", "The shares of the highest filled and the lowest empty state are means over any states that are degenerate with them. Those within 0.3 eV can differ, since a flatter band nearby can outweigh that state.", "The rest of the states lies in shells that aren't named, such as most elements' outer s, or in no orbital, as between the atoms. Most metals' empty p shells aren't projected on, so their neighbours' counts and shares take in part of that weight.", "The empty d shell of Cs isn't projected on, so the other atoms' shares take in part of that weight.", "These states are calculated without spin–orbit coupling, which would split Cs 5p.", "The remaining notes are on the crystal's structure and ground state.", "The gap in r²SCAN is typically 20 to 30% too narrow, by our tests."], "structure": {"cell": {"a": 10.089, "b": 13.838, "c": 7.355, "beta": 123.52}, "sites": [["Cs", "4e", 0, 0.126, 0.25], ["K", "4e", 0, 0.4879, 0.25], ["Ni", "4c", 0.25, 0.25, 0], ["C", "8f", 0.1609, 0.305, 0.7302], ["C", "8f", 0.2299, 0.1318, 0.8731], ["N", "8f", 0.1067, 0.3393, 0.5584], ["N", "8f", 0.2213, 0.0583, 0.7898]], "relaxed_in": "r²SCAN", "starting_structure": "a calculated one from the Open Quantum Materials Database"}, "values": {"filled_shells": {"Cs 5p": {"electrons_per_atom": 6.0, "centre_eV": -6.95, "lower_mark_eV": -7.0, "upper_mark_eV": -6.3}, "K 3p": {"electrons_per_atom": 6.0, "centre_eV": -12.17, "lower_mark_eV": -12.3, "upper_mark_eV": -12.1}, "Ni 3d": {"electrons_per_atom": 8.6, "centre_eV": -1.3, "lower_mark_eV": -5.0, "upper_mark_eV": -0.1}, "C 2p": {"electrons_per_atom": 2.6, "centre_eV": -3.68, "lower_mark_eV": -6.8, "upper_mark_eV": -2.3}, "N 2p": {"electrons_per_atom": 3.6, "centre_eV": -3.01, "lower_mark_eV": -4.7, "upper_mark_eV": -1.7}}, "shares_within_0.3_eV_of_the_valence_band_top_percent": {"Ni 3d": 86, "N 2p": 2, "C 2p": 2, "the rest": 10}, "shares_within_0.3_eV_of_the_conduction_band_bottom_percent": {"N 2p": 34, "C 2p": 33, "Ni 3d": 7, "the rest": 26}, "shares_of_the_highest_filled_state_percent": {"Ni 3d": 86, "C 2p": 2, "N 2p": 2, "the rest": 9}, "shares_of_the_lowest_empty_state_percent": {"N 2p": 35, "C 2p": 34, "Ni 3d": 6, "the rest": 25}}, "ground_state": {"method": "r²SCAN", "program": "our DFT code", "energy_above_hull_meV_per_atom": 63, "magnetic_order": "none"}, "notes_on_the_results": {"notes": ["The highest energy at which Cs 5p holds most of the states is −6.82 eV, and the next band begins 0.75 eV above that. The highest energy at which K 3p holds most of the states is −12.02 eV, and the next band begins 3.80 eV above that.", "The remaining notes are on the crystal's structure and ground state.", "The crystal's relaxation began in space group P-1 with 22 atoms in the primitive cell, and ended within 0.03 Å of the higher symmetry of space group C2/c."]}, "run_times": {"this_property": ["Our DFT code, r²SCAN single point with density of states (22 atoms, 4×4×4 k-mesh, 576-point k-mesh for the density of states): 65 s on 16 vCPUs (AMD EPYC)."]}}